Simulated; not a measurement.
{"formula": "Pt2InSn2", "space_group": "P6_3/mmc", "property": "orbital make-up of the electronic states", "method": {"name": "r²SCAN, with Löwdin's projections of the states", "program": "our DFT code", "known_error": "In our tests on 61 crystals, our DFT code and VASP agreed within 0.05 eV on a centre and 1 point on a share nine times in ten, but another choice of orbitals often changes a share by 10 to 60% of itself, and typically moves a centre by 0.1 eV, or by 0.3 for an early metal's d and 0.7 for a metal's p."}, "notes": ["Our DFT code projects the states on free atoms' orbitals, made orthogonal by Löwdin's method, and our own script averages over energy, so counts and shares are approximate.", "A shell's centre is the mean energy of the middle 80% of its filled states, over all its element's atoms, and its marks are the means around their 10% and 90% points. Its count includes its share of the bonds, so a formally empty shell has one too.", "Energies are from the Fermi level, and states are counted down to −12 eV, or −17 for In 5s, In 5p, Sn 5s and Sn 5p. A shell may have gaps between its marks, so its centre is a mean and needn't be a level. Weight in a distant band can pull a mark far out, and the centre too.", "Densities of states are of both spins, and are converged to about 5%, except beside narrow peaks and in dips. Those at the Fermi level are averaged over about 0.1 eV, so beside a steep edge they take in its tail.", "The rest of the states lies in shells that aren't named, such as most elements' outer s, or in no orbital, as between the atoms. Most metals' empty p shells aren't projected on, so their neighbours' counts and shares take in part of that weight.", "These states are calculated without spin–orbit coupling, which would split In 5p, Pt 5d and Sn 5p."], "values": {"filled_shells": {"Pt 5d": {"electrons_per_atom": 9.0, "centre_eV": -3.6, "lower_mark_eV": -5.3, "upper_mark_eV": -1.9}, "In 5s": {"electrons_per_atom": 1.3, "centre_eV": -5.39, "lower_mark_eV": -8.2, "upper_mark_eV": -1.2}, "In 5p": {"electrons_per_atom": 2.0, "centre_eV": -3.49, "lower_mark_eV": -8.3, "upper_mark_eV": -0.5}, "Sn 5s": {"electrons_per_atom": 1.4, "centre_eV": -7.57, "lower_mark_eV": -10.3, "upper_mark_eV": -1.7}, "Sn 5p": {"electrons_per_atom": 2.4, "centre_eV": -3.85, "lower_mark_eV": -7.8, "upper_mark_eV": -0.7}}, "states_at_the_fermi_level_per_eV_per_atom": 0.34, "mean_states_per_eV_per_atom_in_ranges_from_the_fermi_level": {"−1.5 to 0 eV": 0.46, "−0.3 to 0 eV": 0.38, "0 to 0.3 eV": 0.31, "0 to 1.5 eV": 0.28}, "shares_at_the_fermi_level_percent": {"Sn 5p": 37, "Pt 5d": 26, "In 5p": 17, "Sn 5s": 9, "In 5s": 3, "the rest": 8}, "states_at_the_fermi_level_per_eV_per_atom_of_its_element": {"Pt 5d": 0.22, "In 5s": 0.051, "In 5p": 0.29, "Sn 5s": 0.079, "Sn 5p": 0.32}}, "structure": {"cell": {"a": 4.343, "c": 13.154}, "sites": [["Pt", "4f", "1/3", "2/3", 0.1432], ["In", "2b", 0, 0, 0.25], ["Sn", "4f", "1/3", "2/3", 0.5712]], "relaxed_in": "r²SCAN", "starting_structure": "a calculated one, made by putting other elements into a structure from the Materials Project or the Crystallography Open Database and relaxing it with the learned potential PET-OMat"}, "ground_state": {"method": "r²SCAN", "program": "our DFT code", "energy_above_hull_meV_per_atom": 28, "magnetic_order": "none"}, "notes_on_the_results": {"notes": ["Within 1.5 eV of the Fermi level the density of states, per eV and atom and averaged over about 0.1 eV, is highest (0.56) at the lower end of that range. Within 1.5 eV of the Fermi level it is lowest (0.24) at +1.05 eV."]}, "run_times": {"this_property": ["Our DFT code, r²SCAN single point with density of states (10 atoms, 300 k-points, 1,620-point k-mesh for the density of states): 15 s on 16 vCPUs (AMD EPYC)."]}}